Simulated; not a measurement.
{"formula": "RbHg2O2", "space_group": "P-1", "property": "relaxed structure and formation energy", "method": {"name": "r²SCAN", "program": "our DFT code", "known_error": "On oxides and halides in our tests, it missed measured formation enthalpies by 0.07 eV per atom and volumes by 1% on average. Its competing phases and elements may have used any of our builds. Put on one zero, their energies agreed within 0.13 meV per atom in nine of ten, but about one magnetic run in fifty ended in another state."}, "notes": ["A learned potential took the relaxation's first steps, and DFT finished it. No distortion of lower symmetry was looked for, except any that an order of spins or orbitals brings, so the crystal may be unstable against one.", "The values with spin–orbit coupling rest on a further run, with no atom moved. All the others leave it out. In our tests on six compounds, our DFT code and VASP differed by 0.01 eV per atom on average in the coupling's effect on the formation energy.", "The hull is built from a list of measured and predicted phases of these elements, in the same method. Most of those were relaxed by a learned potential and then loosely by DFT, which in a few left the potential's cell as it was.", "A label such as Hg1 counts that element's sites, in the structure's order.", "The formation energy is relative to bcc Rb, solid Hg and O₂ molecules.", "Our list of phases has no other structure of this formula, so none was compared.", "The gap in r²SCAN is typically 20 to 30% too narrow, by our tests."], "values": {"formation_energy_eV_per_atom": -0.696, "energy_above_hull_meV_per_atom": 43, "cohesive_energy_eV_per_atom": 2.17, "band_gap_eV": 1.82, "gap_is_direct": false, "least_direct_gap_eV": 2.07, "density_g_per_cm3": 7.58, "volume_Å3_per_atom": 22.73, "magnetic_order": "none", "formation_energy_with_spin_orbit_eV_per_atom": -0.708, "band_gap_with_spin_orbit_eV": 1.8, "least_direct_gap_with_spin_orbit_eV": 2.04, "dimensions_of_bonding": 3, "is_polar": false, "nearest_neighbours_Å": {"Hg–O": 2.01, "Rb–O": 2.73}, "neighbours": {"Rb": "5 O (4 at 2.73 to 2.97 and 1 at 3.35 Å)", "Hg1": "3 O (1 at 2.01, 1 at 2.04 and 1 at 2.54 Å, the nearest two 172° apart) [HgO₃, flat, with angles of 86, 102 and 172°]", "Hg2": "2 O at 2.15 and 2.50 Å and 1 Hg at 2.62 Å [1 more O at 3.62 Å]", "O1": "3 Hg (1 at 2.01, 1 at 2.50 and 1 at 2.54 Å) and 2 Rb at 2.73 and 2.80 Å", "O2": "2 Hg at 2.04 and 2.15 Å (96° apart) and 3 Rb (1 at 2.90, 1 at 2.97 and 1 at 3.35 Å)"}, "shortest_distances_of_other_pairs_Å": {"Rb–Hg": 3.47, "Rb–Rb": 3.73}, "lowest_mixture_of_other_formulas": [{"formula": "Rb2HgO2", "space_group": "I4/mmm", "share_of_atoms": 0.5, "formation_energy_eV_per_atom": -1.155, "structure_is_from": "the Materials Project"}, {"formula": "HgO", "space_group": "Pnma", "share_of_atoms": 0.4, "formation_energy_eV_per_atom": -0.403, "structure_is_from": "the Materials Project"}, {"formula": "Hg", "share_of_atoms": 0.1}], "energy_above_that_mixture_meV_per_atom": 43}, "structure": {"cell": {"a": 5.976, "b": 6.11, "c": 7.064, "alpha": 71.61, "beta": 87.96, "gamma": 68.82}, "sites": [["Rb", "2i", 0.1914, 0.1647, 0.0635], ["Hg", "2i", 0.1478, 0.1947, 0.5464], ["Hg", "2i", 0.4121, 0.6273, 0.6222], ["O", "2i", 0.0379, 0.5365, 0.7041], ["O", "2i", 0.3291, 0.8884, 0.7835]], "relaxed_in": "r²SCAN", "before_relaxation": {"source": "a calculated one from the Alexandria database", "space_group": "P-1", "cell": {"a": 6.242, "b": 6.289, "c": 7.146, "alpha": 73.26, "beta": 89.04, "gamma": 68.31}, "sites": [["Rb", "2i", 0.1988, 0.1744, 0.0575], ["Hg", "2i", 0.1488, 0.1988, 0.545], ["Hg", "2i", 0.404, 0.6309, 0.6207], ["O", "2i", 0.0498, 0.5455, 0.7034], ["O", "2i", 0.3379, 0.9008, 0.7778]]}}, "notes_on_the_results": {"notes": ["Through its 3 O, Hg1 shares an edge with 1 Hg, and corners with 3 Hg (Hg–O–Hg 92 to 96°). Through its 2 O, Hg2 shares corners with 3 Hg (Hg–O–Hg 92 to 96°). That count leaves out Rb.", "The relaxed crystal is itself among the listed phases, one from Alexandria.", "No moments survive from a start with parallel spins.", "The band gap is indirect, from the zone-boundary point k = (0.5, 0, −0.5) to a point near k = (−0.03, 0.06, 0.43). The least direct gap lies at a point near k = (−0.01, 0.07, 0.46). Here k is in the reciprocal axes of the conventional cell."]}, "run_times": {"relaxation_and_ground_state": ["The learned potential PET-MAD, first guess at the structure, which DFT may not use (10 atoms): 13 s on 4 vCPUs (AMD EPYC).", "Our DFT code, r²SCAN single point, 2 runs (10 atoms): 8 s (36 k-points) and 19 s (48 k-points, spin-polarised) on 4 vCPUs (Intel Xeon).", "Our DFT code, r²SCAN single point (10 atoms, 180 k-points): 10 s on 16 vCPUs (Intel Xeon).", "Our DFT code, r²SCAN relaxation (10 atoms, 48 k-points, 7 steps): 8 s on 16 vCPUs (Intel Xeon).", "Our DFT code, r²SCAN single point with band energies (10 atoms, 48 k-points, bands at 181 k-points): 9 s on 16 vCPUs (Intel Xeon).", "Our DFT code, r²SCAN single point with band energies, 3 runs (10 atoms, 48 k-points): from 9 s (bands at 15 k-points) to 16 s (bands at 70 k-points) on 4 vCPUs (Intel Xeon), summing to 38 s.", "Our DFT code, r²SCAN+SOC single point with band energies (10 atoms, 36 k-points, bands at 15 k-points): 11 s on 16 vCPUs (Intel Xeon).", "Together these used 15 vCPU-minutes."]}}